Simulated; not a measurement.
{"formula": "HgNp2I6", "space_group": "P-31m", "property": "refractive index and optical absorption", "method": {"name": "r²SCAN+rVV10 by independent particles, moved to HSE06's gap, without excitons, local fields, phonons or spin–orbit coupling", "program": "dft", "known_error": "We have no test on magnets, and in our tests on 54 other crystals with direct gaps over 1.2 eV, it missed the refractive index measured below the gap by 3% on average."}, "notes": ["Spin–orbit coupling, which is left out, splits a partly filled f shell, and may change the gap and this spectrum markedly.", "The onsets share the error of HSE06's gap. We have no test on such magnets, and in our tests on four magnetic dioxides of actinides HSE06 missed the measured gap by 0.3 eV on average.", "The remaining notes are on the crystal's structure and ground state.", "A partly filled 5f shell has several states in r²SCAN, and a calculation can end in one that is up to 0.1 eV per atom above the lowest, with another gap and another ranking of the magnetic orders.", "The ground state's moments on neptunium are the spins alone, without the orbital moments that spin–orbit coupling brings. The real moments on neptunium, and their order, may be quite different, or they may vanish.", "r²SCAN puts the filled 5f levels of neptunium too high and the empty ones too low, so the real gap may be much wider than r²SCAN's, as it was by 1.5 to 2 eV in our tests of three dioxides.", "r²SCAN+rVV10 can choose the wrong magnetic order, or give one to a crystal that really has none."], "caution": "The crystal's structure or ground state is in some doubt; see the notes after the results.", "structure": {"cell": {"a": 8.052, "c": 7.601}, "sites": [["Hg", "1a", 0, 0, 0], ["Np", "2d", "1/3", "2/3", 0.5], ["I", "6k", 0.373, 0, 0.2611]], "relaxed_in": "r²SCAN+rVV10", "starting_structure": "a calculated one from the Alexandria database"}, "values": {"refractive_index_at_long_wavelengths": 2.06, "electronic_permittivity": 4.25, "refractive_index_at_589_nm": 2.17, "refractive_index_at_589_nm_by_polarisation": {"across c": 2.19, "along c": 2.12}, "birefringence_at_long_wavelengths": 0.052, "birefringence_at_589_nm": 0.077, "abbe_number": null, "onset_of_direct_absorption_at_1_per_μm_eV": 2.7, "onset_above_band_gap_eV": 0.25, "onset_of_direct_absorption_at_10_per_μm_eV": 3.61, "direct_absorption_at_589_nm_per_μm": 0, "efficiency_of_an_ideal_solar_cell_0.5_μm_thick_by_direct_absorption_percent": 6.9}, "ground_state": {"method": "r²SCAN+rVV10", "program": "dft", "energy_above_hull_meV_per_atom": 106, "magnetic_order": "antiferromagnetic"}, "notes_on_the_results": {"notes": ["Every transition is moved up by 1.05 eV, which makes the least direct gap 2.47 eV, as in HSE06. That is also its band gap, to within 0.02 eV.", "The transition across r²SCAN+rVV10's least direct gap, at A, is weak: its Kane energy 2|p|²/m is 0.04 eV, as a mean over polarisations (0.06 across c and 0.00 along c). That is summed over the 3 transitions within about 0.03 eV of the lowest. The first transition at that point whose mean Kane energy is 1 eV or more lies 2.80 eV higher.", "Some polarisation reaches 1 per μm at 2.68 eV, and at 2.83 eV all of them do, a spread of 0.15 eV. By axis, it is first reached at 2.68 eV across c and 2.83 eV along c.", "Up to 9 eV, the mean ε₂, smoothed by 0.1 eV, has peaks of 4.3 at 3.9 eV, 5.4 at 5.6 eV, 5.1 at 6.5 eV and 5.5 at 7.9 eV.", "The mean index rises by 0.1084 from 656 to 486 nm, for an Abbe number of 10.8, which doesn't count, since the crystal absorbs at or near those wavelengths.", "Sunlight (AM1.5G) offers 6.8 mA/cm² above the band gap of 2.46 eV, of which a film 500 nm thick on a mirror, with no reflection at its front, absorbs 3.5. With only the radiative loss of a perfect absorber with that gap, a film's efficiency would be 6.9%.", "In a magnet one shift for all transitions is crude, and those within an ion's own shell, which colour many such crystals, are missing. With Np, spin–orbit coupling could lower the edge by anything from almost nothing to about 1.2 eV, and no value from this spectrum is corrected for that. If p, d or f levels of Hg, Np and I form a band edge, spin–orbit coupling mixes them, which can brighten a weak or forbidden transition, though not one that parity forbids, and can shrink the spread between polarisations. r²SCAN+rVV10 misplaces the f levels of Np, so the transitions from or to them are unreliable.", "The remaining notes are on the crystal's structure and ground state.", "The crystal's relaxation moved far from the starting structure.", "The crystal's strongest bonds, judged by their lengths, formed layers before its relaxation, and now form a three-dimensional network."]}, "run_times": {"this_property": ["HSE06 single point with band energies (9 atoms, 3×3×3 k-mesh, bands at 4 k-points, spin-polarised): 9.3 min on 16 vCPUs (Intel Xeon).", "HSE06 single point with band energies (9 atoms, 3×3×3 k-mesh, bands at 4 k-points, spin-polarised): 5.5 min on 32 vCPUs (Intel Xeon).", "PBEsol+U single point, 2 runs (9 atoms, 2×2×2 k-mesh, spin-polarised): 13 s to 2.0 min each on 4 vCPUs (Intel Xeon).", "PBEsol+U search for the lowest filling of the orbitals (9 atoms, 2×2×2 k-mesh, spin-polarised, light settings): 99 s on 4 vCPUs (Intel Xeon).", "r²SCAN+rVV10 single point with independent-particle optics, 2 runs (9 atoms, 5×5×5 k-mesh, spin-polarised): 81 s (1 k-point for the optics, 42 empty bands) and 12 min (94 empty bands, k·p interpolation between the k-points) on 16 vCPUs (Intel Xeon).", "Together these used 9.1 vCPU-hours."]}}